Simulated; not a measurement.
{"formula": "MnFeSe2", "space_group": "P-4m2", "property": "altermagnetism and spin splitting", "method": {"name": "r²SCAN+rVV10", "program": "dft", "known_error": "Its classing of a given order agreed with a second analysis for all 137 antiferromagnets in our tests, so it is as sure as the calculated order and structure."}, "notes": ["These values belong to the calculated collinear order, which may well not be the real one, and another order would have others.", "The remaining notes are on the crystal's structure and ground state.", "r²SCAN's large moments can open a gap in a chalcogenide or pnictide of Fe, Co or Ni that is really a metal, as FeSe is, though a real gap may also be over twice as wide.", "r²SCAN+rVV10 can choose the wrong magnetic order, or give one to a crystal that really has none."], "caution": "The crystal's structure or ground state is in some doubt; see the notes after the results.", "structure": {"cell": {"a": 3.998, "c": 5.512}, "sites": [["Mn", "1a", 0, 0, 0], ["Fe", "1b", 0.5, 0.5, 0], ["Se", "2g", 0, 0.5, 0.2641]], "relaxed_in": "r²SCAN+rVV10", "starting_structure": "a calculated one from the Alexandria database"}, "values": {"is_altermagnet": false, "largest_spin_moment_within_a_sphere_μB": 3.78}, "ground_state": {"method": "r²SCAN+rVV10", "program": "dft", "energy_above_hull_meV_per_atom": 87, "magnetic_order": "antiferromagnetic"}, "notes_on_the_results": {"notes": ["In the calculated order, spins are opposed in 3/4 of the Fe–Mn pairs at 2.83 Å and in half of the Fe–Fe pairs at 4.00 Å. The real crystal's pattern can be another.", "It isn't an altermagnet, since a translation takes one spin's atoms to the other's, which makes the two spins' bands the same at every k-point. None of the orders that were searched is one.", "The remaining notes are on the crystal's structure and ground state.", "The crystal's relaxation moved far from the starting structure.", "In its magnetic order, a distortion strains the crystal by up to 1.7% and shifts atoms by up to 0.07 Å, which is averaged out in the structure that is given."]}}